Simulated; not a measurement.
{"formula": "Li2CeBr6", "space_group": "P-31c", "property": "spin–orbit splittings at the band edges", "method": {"name": "r²SCAN with spin–orbit coupling", "program": "dft", "known_error": "In our tests on 11 semiconductors with no atom heavier than tellurium, r²SCAN's split-off energies were typically 5% under the measured ones (in Carrier and Wei, arXiv:cond-mat/0403409), while its gaps are usually too narrow, and its spin splittings have had only one test against measurement (Sakano et al., arXiv:1205.3005)."}, "notes": ["The bands, and so the gap, were made self-consistent with spin–orbit coupling, with no atom moved.", "The crystal has an inversion, which with time reversal keeps every level twofold, so no band's spins are split.", "The remaining notes are on the crystal's structure and ground state.", "r²SCAN leaves the 4f electron of trivalent Ce at the Fermi level, which can make an insulator a metal. A partly filled 4f shell has several states in r²SCAN, and a calculation can end in one that is up to 0.1 eV per atom above the lowest.", "The gap of a halide in r²SCAN+rVV10 is typically 25 to 35% too narrow, by our tests."], "caution": "The crystal's structure or ground state is in some doubt; see the notes after the results.", "structure": {"cell": {"a": 6.841, "c": 12.547}, "sites": [["Li", "2a", 0, 0, 0.25], ["Li", "2c", "1/3", "2/3", 0.25], ["Ce", "2d", "2/3", "1/3", 0.25], ["Br", "12i", 0.005, 0.3332, 0.1267]], "relaxed_in": "r²SCAN+rVV10", "starting_structure": "a guess, made by putting other elements into another crystal's structure, and relaxing or resizing it with learned potentials"}, "values": {"r²SCAN_gap_without_the_coupling_eV": 1.48, "r²SCAN_gap_with_the_coupling_eV": 1.34, "valence_top_at": "Γ", "conduction_bottom_at": "Γ", "valence_spin_splitting_meV": 0, "valence_spin_splitting_coefficient_α_eV_Å": 0, "conduction_spin_splitting_meV": 0, "conduction_spin_splitting_coefficient_α_eV_Å": 0}, "ground_state": {"method": "r²SCAN+rVV10", "program": "dft", "energy_above_hull_meV_per_atom": 0, "magnetic_order": "none"}, "notes_on_the_results": {"notes": ["Without the coupling, neither edge is a threefold level that lies clear of the other bands, so no split-off energy is given.", "The remaining notes are on the crystal's structure and ground state.", "Its Ce comes out tetravalent, with no moment, which is doubtful in a compound without N, O, F or Cl: in our tests Ce was trivalent in all 30 such compounds that had a gap and a measured structure, though most of their formulas ask for that. So the real crystal, if it exists, may have moments on Ce, and then a narrower gap or none, whatever the method's usual error."]}, "run_times": {"this_property": ["r²SCAN single point, 2 runs (18 atoms): 16 s (32 k-points) and 16 s (75 k-points) on 4 vCPUs (Intel Xeon).", "r²SCAN single point with band energies, 2 runs (18 atoms, 32 k-points): 15 s (bands at 24 k-points) and 18 s (bands at 22 k-points) on 16 vCPUs (Intel Xeon).", "r²SCAN+SOC single point with band energies (18 atoms, 32 k-points, with a search for the band edges over many further k-points): 10 s on 16 vCPUs (AMD EPYC).", "Together these used 14 vCPU-minutes."]}}